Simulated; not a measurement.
{"material": "Pt(111) on LaPO₄(010) (monazite structure)", "family": "metal films on oxides and halides", "design": {"metal": "Pt(111)", "substrate": "LaPO4(010)"}, "interface": "Pt(111) on LaPO₄(010) (monazite structure)", "metal_structure": "fcc", "model": "A clean film on a clean face, at 0 K. It is strained to a common cell with at least six of its atoms to a layer, and never to a smaller one or a multiple of that, even where the two lattices match, so it usually meets the face at many different sites. The work of adhesion is the work to part them, or twice the metal's surface energy if that is less. The contact angle follows from it by the Young–Dupré equation.", "method": "r²SCAN+rVV10 with PAW at 450 eV, in the DFT code. The learned potential PET-MAD searched for the face's reconstruction and the film's placing, and DFT relaxed the lowest that it found, with the ceramic's lower half held and the film's outer layers rigid. There is no dipole correction. Each material's crystal and surface energy, and an insulator's band edges, were calculated once beforehand, and aren't among this design's timed runs.", "check_against_measurements": {"summary": "The work of adhesion was compared with published wetting, mostly read at second hand (Harding 1970, Ogino 1973, Li 1992, Gladkikh 2015, and others). Nearly all is of liquid drops, whose works were divided by 0.78, the median ratio of the liquids' measured tensions to the calculated surface energies. On 46 pairs, changes were 0.73 J/m² off, against 0.84 for predicting none, but changes of substrate alone were no better than predicting none, and Fe, Co and Ni on silica came out about 1 J/m² too low. So the least change is supported only for a change of metal. A single contact angle, fitted to all pairs, does better, at 0.60. Pairs that reacted in the laboratory were left out, though some are allowed here, such as Ti on MgO. The angle was not scored, and the height and the barrier are unchecked. Three pairs that were found later, on Y₂O₃ and BaTiO₃, were missed by 0.4 to 0.6 J/m², and leave those figures nearly as they are. Only 16 of the listed crystals were compared, so the rest are unchecked, as are films of Sb, Bi and compounds.", "properties": {"work of adhesion": {"bar": "missed, with an error in a change of 0.73 J/m² where at most 0.45 was allowed, and 73% of signs right where 80% were needed", "least_change_taken_as_resolved": "0.8 J/m²"}}, "failed": {"a work of adhesion's change between two substrates": "an error in a change of 0.68 J/m², against a bar of 0.45 and 0.60 for predicting no change"}}, "work_of_adhesion_J_per_m2": 0.69, "work_to_part_J_per_m2": 0.69, "work_to_part_before_sides_relax_J_per_m2": 0.77, "work_to_part_by_PET_MAD_J_per_m2": 0.32, "given_back_as_sides_relax_J_per_m2": {"film": 0.02, "ceramic": 0.07}, "contact_angle_degrees": 132, "metal_surface_energy_J_per_m2": 2.1, "ceramic_surface_energy_mean_of_both_faces_J_per_m2": 0.8, "first_layer_above_highest_ceramic_atom_angstrom": 2.11, "first_layer_to_nearest_ceramic_atom": {"Pt–O": {"least_angstrom": 2.14, "mean_angstrom": 3.14, "film_atoms": 20, "film_atoms_near_the_least": 3, "near_means_within_angstrom": 0.35}, "Pt–La": {"least_angstrom": 3.22, "mean_angstrom": 4.02, "film_atoms": 20, "film_atoms_near_the_least": 7, "near_means_within_angstrom": 0.35}, "Pt–P": {"least_angstrom": 3.25, "mean_angstrom": 4.04, "film_atoms": 20, "film_atoms_near_the_least": 4, "near_means_within_angstrom": 0.35}}, "in_the_top_angstrom_of_a_cell_of_the_bare_face": "2 O and 1 P", "area_angstrom2": 129.4, "film_principal_strains": [0.0399, -0.068], "angle_as_laid_between_film_shortest_in_plane_bond_and_face_shortest_repeat_degrees": 20.3, "k_mesh": [3, 2, 1], "electron_barrier_with_HSE06_edges_eV": 4.52, "ceramic_HSE06_gap_on_its_mesh_eV": 7.56, "barrier_range_over_the_middle_atoms_eV": 0.29, "barrier_definition": "The bulk's HSE06 conduction edge, lined up on the electrostatic potential at the slab's middle atoms, less the slab's r²SCAN+rVV10 Fermi level. The range is the span of those atoms' line-ups. That span is between single sites of a thin, relaxed slab, and isn't the mean's error. In 173 test designs the innermost atoms alone moved the mean by at most about 0.25 eV.", "bulk_HSE06_and_r2SCAN_edges_seconds_on_16_CPUs": 391, "crystals": ["LaPO₄ is indexed in P21/c, with a = 6.492 Å, b = 7.067 Å, c = 8.277 Å, β = 126.6°, as DFT relaxed it. It started from the Crystallography Open Database's entry 9001647, which PET-MAD relaxed first."], "structure_relaxed_by_PET_MAD": {"cell_angstrom": [[-0.528, -10.419, 0.0], [12.151, -5.209, 0.0], [0.0, 0.0, 34.0]], "elements": ["O", "O", "O", "O", "O", "O", "La", "La", "La", "P", "P", "P", "O", "O", "O", "O", "O", "O", "O", "O", "O", "O", "O", "O", "P", "P", "P", "La", "La", "La", "O", "O", "O", "O", "O", "O", "O", "O", "O", "O", "O", "O", "La", "La", "La", "P", "P", "P", "O", "O", "O", "O", "O", "O", "O", "O", "O", "O", "O", "O", "P", "P", "P", "La", "La", "La", "O", "O", "O", "O", "O", "O", "O", "O", "O", "O", "O", "O", "La", "La", "La", "P", "P", "P", "O", "O", "O", "O", "O", "O", "O", "O", "O", "O", "O", "O", "P", "P", "P", "La", "La", "La", "O", "O", "O", "O", "O", "O", "O", "O", "O", "O", "O", "O", "La", "La", "La", "P", "P", "P", "O", "O", "O", "O", "O", "O", "O", "O", "O", "O", "O", "O", "P", "P", "P", "La", "La", "La", "O", "O", "O", "O", "O", "O", "Pt", "Pt", "Pt", "Pt", "Pt", "Pt", "Pt", "Pt", "Pt", "Pt", "Pt", "Pt", "Pt", "Pt", "Pt", "Pt", "Pt", "Pt", "Pt", "Pt", "Pt", "Pt", "Pt", "Pt", "Pt", "Pt", "Pt", "Pt", "Pt", "Pt", "Pt", "Pt", "Pt", "Pt", "Pt", "Pt", "Pt", "Pt", "Pt", "Pt", "Pt", "Pt", "Pt", "Pt", "Pt", "Pt", "Pt", "Pt", "Pt", "Pt", "Pt", "Pt", "Pt", "Pt", "Pt", "Pt", "Pt", "Pt", "Pt", "Pt", "Pt", "Pt", "Pt", "Pt", "Pt", "Pt", "Pt", "Pt", "Pt", "Pt", "Pt", "Pt", "Pt", "Pt", "Pt", "Pt", "Pt", "Pt", "Pt", "Pt"], "positions_angstrom": [[2.139, -10.893, 5.5], [10.416, -10.893, 5.5], [6.541, -5.684, 5.5], [4.531, -11.709, 6.146], [0.657, -6.499, 6.146], [8.934, -6.499, 6.146], [1.017, -9.073, 6.584], [9.294, -9.073, 6.584], [5.42, -3.864, 6.584], [3.025, -11.661, 6.48], [11.302, -11.661, 6.48], [7.428, -6.452, 6.48], [7.369, -10.659, 6.805], [3.495, -5.45, 6.805], [11.772, -5.45, 6.805], [3.136, -2.728, 6.654], [10.884, -13.147, 6.654], [7.01, -7.938, 6.654], [3.155, -8.014, 6.962], [11.432, -8.014, 6.962], [7.029, -13.224, 6.962], [2.948, -10.836, 7.815], [11.225, -10.836, 7.815], [7.35, -5.627, 7.815], [3.487, -6.699, 7.71], [11.764, -6.699, 7.71], [7.361, -11.908, 7.71], [5.243, -9.479, 7.718], [1.369, -4.27, 7.718], [9.646, -4.27, 7.718], [4.874, -6.979, 8.296], [1.0, -1.769, 8.296], [8.749, -12.188, 8.296], [6.303, -11.581, 8.793], [2.429, -6.371, 8.793], [10.706, -6.371, 8.793], [0.838, -9.247, 8.957], [9.115, -9.247, 8.957], [5.241, -4.038, 8.957], [2.824, -3.491, 9.569], [10.573, -13.91, 9.569], [6.698, -8.7, 9.569], [1.954, -11.283, 10.035], [10.231, -11.283, 10.035], [6.357, -6.073, 10.035], [4.278, -3.548, 10.058], [-0.125, -8.757, 10.058], [8.152, -8.757, 10.058], [4.196, -9.74, 10.044], [0.321, -4.531, 10.044], [8.598, -4.531, 10.044], [4.62, -2.124, 10.494], [0.218, -7.334, 10.494], [8.495, -7.334, 10.494], [4.413, -7.331, 10.982], [0.538, -2.122, 10.982], [8.287, -12.54, 10.982], [-0.02, -9.798, 11.201], [8.257, -9.798, 11.201], [4.383, -4.588, 11.201], [4.04, -8.786, 11.26], [0.166, -3.577, 11.26], [7.915, -13.996, 11.26], [6.1, -11.353, 11.27], [2.226, -6.144, 11.27], [10.503, -6.144, 11.27], [2.534, -8.741, 11.612], [10.811, -8.741, 11.612], [6.937, -3.531, 11.612], [4.926, -9.386, 12.364], [1.051, -4.177, 12.364], [9.328, -4.177, 12.364], [2.295, -11.452, 12.478], [10.572, -11.452, 12.478], [6.697, -6.242, 12.478], [4.687, -12.104, 13.22], [0.818, -6.883, 13.221], [9.087, -6.89, 13.229], [1.127, -9.491, 13.6], [9.397, -9.494, 13.604], [5.535, -4.282, 13.607], [3.716, -1.623, 13.583], [11.468, -12.037, 13.582], [7.584, -6.834, 13.586], [7.207, -11.016, 13.645], [3.354, -5.815, 13.669], [11.626, -5.824, 13.638], [3.341, -3.074, 13.871], [11.098, -13.492, 13.865], [7.212, -8.288, 13.866], [3.129, -8.273, 14.382], [11.412, -8.28, 14.385], [7.006, -13.474, 14.37], [3.047, -11.08, 14.794], [11.325, -11.079, 14.795], [7.424, -5.875, 14.79], [3.468, -6.848, 14.826], [11.748, -6.846, 14.804], [7.342, -12.046, 14.803], [5.284, -9.539, 14.826], [1.415, -4.336, 14.818], [9.686, -4.335, 14.796], [4.934, -6.904, 15.279], [1.072, -1.675, 15.235], [8.824, -12.081, 15.214], [6.411, -11.554, 15.921], [2.523, -6.354, 15.932], [10.808, -6.347, 15.909], [0.896, -9.252, 16.057], [9.152, -9.26, 16.063], [5.294, -4.05, 16.071], [2.861, -3.395, 16.564], [10.612, -13.835, 16.556], [6.724, -8.604, 16.571], [1.948, -11.337, 17.14], [10.215, -11.352, 17.144], [6.354, -6.125, 17.18], [4.25, -3.681, 17.159], [-0.15, -8.902, 17.152], [8.115, -8.891, 17.16], [4.281, -9.987, 17.059], [0.45, -4.833, 17.063], [8.611, -4.771, 16.932], [4.597, -2.358, 17.875], [0.183, -7.577, 17.877], [8.459, -7.561, 17.871], [4.535, -7.634, 18.141], [0.628, -2.431, 18.029], [8.392, -12.824, 17.971], [-0.149, -10.14, 18.067], [8.094, -10.118, 18.089], [4.224, -4.912, 18.085], [4.119, -9.102, 18.32], [0.235, -3.894, 18.275], [8.584, -3.891, 18.21], [6.218, -11.753, 18.419], [2.302, -6.505, 18.416], [10.6, -6.531, 18.393], [2.616, -9.104, 18.642], [10.886, -9.144, 18.585], [7.111, -3.926, 18.662], [5.011, -9.824, 19.364], [1.131, -4.508, 19.377], [9.614, -4.52, 19.151], [19.54, -26.944, 21.451], [16.698, -25.421, 21.508], [14.383, -23.84, 21.492], [12.154, -22.281, 21.474], [22.066, -25.875, 21.485], [19.245, -24.364, 21.514], [16.968, -22.792, 21.429], [14.78, -21.251, 21.451], [12.542, -19.652, 21.47], [21.703, -23.288, 21.488], [19.463, -21.749, 21.436], [17.276, -20.196, 21.452], [15.073, -18.629, 21.504], [12.058, -17.053, 21.492], [21.97, -20.674, 21.533], [19.764, -19.119, 21.52], [17.022, -28.02, 21.471], [14.054, -26.471, 21.537], [11.841, -24.868, 21.483], [21.777, -28.48, 21.448], [19.527, -28.257, 23.895], [17.102, -26.693, 23.855], [14.649, -25.157, 23.899], [12.282, -23.581, 23.897], [22.072, -27.205, 23.874], [19.65, -25.658, 23.884], [17.194, -24.116, 23.856], [14.827, -22.554, 23.886], [12.466, -20.975, 23.885], [22.196, -24.607, 23.886], [19.734, -23.059, 23.883], [17.357, -21.508, 23.883], [14.999, -19.942, 23.898], [12.582, -18.4, 23.808], [22.267, -22.007, 23.883], [19.877, -20.45, 23.907], [17.515, -18.887, 23.906], [15.106, -17.334, 23.882], [12.122, -26.208, 23.895], [21.898, -29.814, 23.906], [19.771, -29.592, 26.234], [17.368, -28.029, 26.234], [14.964, -26.466, 26.234], [12.56, -24.903, 26.234], [10.156, -23.34, 26.234], [19.903, -26.987, 26.234], [17.5, -25.424, 26.234], [15.096, -23.861, 26.234], [12.692, -22.298, 26.234], [10.288, -20.736, 26.234], [20.036, -24.382, 26.234], [17.632, -22.82, 26.234], [15.228, -21.257, 26.234], [12.824, -19.694, 26.234], [10.42, -18.131, 26.234], [20.168, -21.778, 26.234], [17.764, -20.215, 26.234], [15.36, -18.652, 26.234], [12.956, -17.089, 26.234], [10.552, -15.526, 26.234], [18.257, -26.813, 28.5], [15.853, -25.251, 28.5], [13.449, -23.688, 28.5], [11.045, -22.125, 28.5], [20.793, -25.772, 28.5], [18.389, -24.209, 28.5], [15.985, -22.646, 28.5], [13.581, -21.083, 28.5], [11.177, -19.52, 28.5], [20.925, -23.167, 28.5], [18.521, -21.604, 28.5], [16.117, -20.041, 28.5], [13.713, -18.478, 28.5], [11.309, -16.915, 28.5], [21.057, -20.562, 28.5], [18.653, -18.999, 28.5], [15.721, -27.855, 28.5], [13.317, -26.292, 28.5], [10.913, -24.73, 28.5], [20.661, -28.376, 28.5]]}, "structure_relaxed_by_DFT": {"cell_angstrom": [[-0.528, -10.419, 0.0], [12.151, -5.209, 0.0], [0.0, 0.0, 34.0]], "elements": ["O", "O", "O", "O", "O", "O", "La", "La", "La", "P", "P", "P", "O", "O", "O", "O", "O", "O", "O", "O", "O", "O", "O", "O", "P", "P", "P", "La", "La", "La", "O", "O", "O", "O", "O", "O", "O", "O", "O", "O", "O", "O", "La", "La", "La", "P", "P", "P", "O", "O", "O", "O", "O", "O", "O", "O", "O", "O", "O", "O", "P", "P", "P", "La", "La", "La", "O", "O", "O", "O", "O", "O", "O", "O", "O", "O", "O", "O", "La", "La", "La", "P", "P", "P", "O", "O", "O", "O", "O", "O", "O", "O", "O", "O", "O", "O", "P", "P", "P", "La", "La", "La", "O", "O", "O", "O", "O", "O", "O", "O", "O", "O", "O", "O", "La", "La", "La", "P", "P", "P", "O", "O", "O", "O", "O", "O", "O", "O", "O", "O", "O", "O", "P", "P", "P", "La", "La", "La", "O", "O", "O", "O", "O", "O", "Pt", "Pt", "Pt", "Pt", "Pt", "Pt", "Pt", "Pt", "Pt", "Pt", "Pt", "Pt", "Pt", "Pt", "Pt", "Pt", "Pt", "Pt", "Pt", "Pt", "Pt", "Pt", "Pt", "Pt", "Pt", "Pt", "Pt", "Pt", "Pt", "Pt", "Pt", "Pt", "Pt", "Pt", "Pt", "Pt", "Pt", "Pt", "Pt", "Pt", "Pt", "Pt", "Pt", "Pt", "Pt", "Pt", "Pt", "Pt", "Pt", "Pt", "Pt", "Pt", "Pt", "Pt", "Pt", "Pt", "Pt", "Pt", "Pt", "Pt", "Pt", "Pt", "Pt", "Pt", "Pt", "Pt", "Pt", "Pt", "Pt", "Pt", "Pt", "Pt", "Pt", "Pt", "Pt", "Pt", "Pt", "Pt", "Pt", "Pt"], "positions_angstrom": [[2.139, -10.893, 5.5], [10.416, -10.893, 5.5], [6.541, -5.684, 5.5], [4.531, -11.709, 6.146], [0.657, -6.499, 6.146], [8.934, -6.499, 6.146], [1.017, -9.073, 6.584], [9.294, -9.073, 6.584], [5.42, -3.864, 6.584], [3.025, -11.661, 6.48], [11.302, -11.661, 6.48], [7.428, -6.452, 6.48], [7.369, -10.659, 6.805], [3.495, -5.45, 6.805], [11.772, -5.45, 6.805], [3.136, -2.728, 6.654], [10.884, -13.147, 6.654], [7.01, -7.938, 6.654], [3.155, -8.014, 6.962], [11.432, -8.014, 6.962], [7.029, -13.224, 6.962], [2.948, -10.836, 7.815], [11.225, -10.836, 7.815], [7.35, -5.627, 7.815], [3.487, -6.699, 7.71], [11.764, -6.699, 7.71], [7.361, -11.908, 7.71], [5.243, -9.479, 7.718], [1.369, -4.27, 7.718], [9.646, -4.27, 7.718], [4.874, -6.979, 8.296], [1.0, -1.769, 8.296], [8.749, -12.188, 8.296], [6.303, -11.581, 8.793], [2.429, -6.371, 8.793], [10.706, -6.371, 8.793], [0.838, -9.247, 8.957], [9.115, -9.247, 8.957], [5.241, -4.038, 8.957], [2.824, -3.491, 9.569], [10.573, -13.91, 9.569], [6.698, -8.7, 9.569], [1.954, -11.283, 10.035], [10.231, -11.283, 10.035], [6.357, -6.073, 10.035], [4.278, -3.548, 10.058], [-0.125, -8.757, 10.058], [8.152, -8.757, 10.058], [4.196, -9.74, 10.044], [0.321, -4.531, 10.044], [8.598, -4.531, 10.044], [4.62, -2.124, 10.494], [0.218, -7.334, 10.494], [8.495, -7.334, 10.494], [4.413, -7.331, 10.982], [0.538, -2.122, 10.982], [8.287, -12.54, 10.982], [-0.02, -9.798, 11.201], [8.257, -9.798, 11.201], [4.383, -4.588, 11.201], [4.04, -8.786, 11.26], [0.166, -3.577, 11.26], [7.915, -13.996, 11.26], [6.1, -11.353, 11.27], [2.226, -6.144, 11.27], [10.503, -6.144, 11.27], [2.534, -8.741, 11.612], [10.811, -8.741, 11.612], [6.937, -3.531, 11.612], [4.926, -9.386, 12.364], [1.051, -4.177, 12.364], [9.328, -4.177, 12.364], [2.295, -11.452, 12.478], [10.572, -11.452, 12.478], [6.697, -6.242, 12.478], [4.688, -12.096, 13.229], [0.816, -6.878, 13.232], [9.088, -6.888, 13.233], [1.123, -9.484, 13.576], [9.395, -9.484, 13.576], [5.529, -4.274, 13.576], [3.712, -1.626, 13.583], [11.462, -12.042, 13.583], [7.582, -6.838, 13.584], [7.221, -11.031, 13.653], [3.358, -5.827, 13.664], [11.632, -5.835, 13.63], [3.341, -3.081, 13.872], [11.095, -13.498, 13.869], [7.21, -8.294, 13.87], [3.124, -8.289, 14.377], [11.407, -8.296, 14.381], [6.994, -13.495, 14.366], [3.035, -11.087, 14.798], [11.308, -11.085, 14.798], [7.423, -5.881, 14.795], [3.469, -6.865, 14.814], [11.749, -6.862, 14.788], [7.339, -12.07, 14.8], [5.28, -9.552, 14.799], [1.418, -4.346, 14.79], [9.687, -4.342, 14.78], [4.934, -6.926, 15.273], [1.069, -1.698, 15.233], [8.812, -12.127, 15.24], [6.403, -11.574, 15.918], [2.528, -6.365, 15.924], [10.806, -6.356, 15.894], [0.896, -9.258, 16.055], [9.151, -9.266, 16.053], [5.301, -4.045, 16.062], [2.862, -3.412, 16.572], [10.61, -13.854, 16.568], [6.717, -8.63, 16.576], [1.947, -11.351, 17.109], [10.226, -11.37, 17.109], [6.361, -6.14, 17.125], [4.257, -3.691, 17.15], [-0.147, -8.915, 17.15], [8.113, -8.912, 17.147], [4.263, -9.984, 17.047], [0.465, -4.853, 17.055], [8.634, -4.773, 16.962], [4.604, -2.366, 17.873], [0.189, -7.585, 17.871], [8.459, -7.58, 17.862], [4.552, -7.635, 18.13], [0.626, -2.44, 18.001], [8.431, -12.844, 18.042], [-0.14, -10.152, 18.068], [8.103, -10.14, 18.076], [4.246, -4.922, 18.075], [4.123, -9.099, 18.304], [0.25, -3.905, 18.25], [8.603, -3.911, 18.245], [6.211, -11.756, 18.373], [2.306, -6.499, 18.373], [10.596, -6.561, 18.335], [2.631, -9.085, 18.664], [10.907, -9.165, 18.587], [7.132, -3.935, 18.697], [5.022, -9.829, 19.337], [1.168, -4.498, 19.346], [9.616, -4.586, 19.185], [19.612, -26.91, 21.425], [16.626, -25.423, 21.473], [14.381, -23.833, 21.45], [12.154, -22.269, 21.449], [22.142, -25.856, 21.455], [19.159, -24.36, 21.501], [16.95, -22.781, 21.436], [14.761, -21.227, 21.428], [12.576, -19.621, 21.423], [21.631, -23.307, 21.486], [19.442, -21.743, 21.46], [17.251, -20.165, 21.429], [15.101, -18.595, 21.444], [12.006, -17.062, 21.482], [21.952, -20.668, 21.462], [19.748, -19.099, 21.493], [17.059, -27.986, 21.442], [14.004, -26.474, 21.517], [11.842, -24.875, 21.454], [21.785, -28.469, 21.432], [19.506, -28.252, 23.835], [17.078, -26.693, 23.812], [14.646, -25.155, 23.836], [12.279, -23.593, 23.841], [22.066, -27.209, 23.823], [19.624, -25.656, 23.834], [17.178, -24.11, 23.817], [14.815, -22.547, 23.826], [12.465, -20.984, 23.827], [22.169, -24.611, 23.839], [19.722, -23.057, 23.844], [17.35, -21.495, 23.833], [14.983, -19.933, 23.836], [12.552, -18.407, 23.772], [22.265, -22.008, 23.812], [19.88, -20.446, 23.851], [17.495, -18.886, 23.849], [15.072, -17.335, 23.828], [12.116, -26.206, 23.845], [21.89, -29.819, 23.841], [19.754, -29.596, 26.162], [17.35, -28.033, 26.162], [14.946, -26.47, 26.162], [12.542, -24.907, 26.162], [10.138, -23.344, 26.162], [19.886, -26.991, 26.162], [17.482, -25.428, 26.162], [15.078, -23.865, 26.162], [12.674, -22.302, 26.162], [10.27, -20.739, 26.162], [20.018, -24.386, 26.162], [17.614, -22.823, 26.162], [15.21, -21.26, 26.162], [12.806, -19.698, 26.162], [10.402, -18.135, 26.162], [20.15, -21.781, 26.162], [17.746, -20.218, 26.162], [15.342, -18.656, 26.162], [12.938, -17.093, 26.162], [10.534, -15.53, 26.162], [18.239, -26.817, 28.429], [15.835, -25.254, 28.429], [13.431, -23.691, 28.429], [11.028, -22.129, 28.429], [20.775, -25.775, 28.429], [18.371, -24.212, 28.429], [15.967, -22.65, 28.429], [13.563, -21.087, 28.429], [11.16, -19.524, 28.429], [20.907, -23.17, 28.429], [18.503, -21.608, 28.429], [16.099, -20.045, 28.429], [13.695, -18.482, 28.429], [11.292, -16.919, 28.429], [21.039, -20.566, 28.429], [18.635, -19.003, 28.429], [15.703, -27.859, 28.429], [13.299, -26.296, 28.429], [10.895, -24.733, 28.429], [20.643, -28.38, 28.429]]}, "run_times": ["search of a film's placings with PET-MAD (224 atoms): 253 s on 16 vCPUs (Intel Xeon).", "r²SCAN+rVV10 relaxation of a slab, 5 runs (80 to 224 atoms): 81 to 1,246 s each on 16 vCPUs (AMD EPYC).", "r²SCAN+rVV10 levels of a slab (224 atoms): 257 s on 16 vCPUs (AMD EPYC)."]}